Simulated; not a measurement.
{"formula": "LiMgTl", "space_group": "P6_3/mmc", "property": "optical response and colour of a metal", "method": {"name": "r²SCAN", "program": "dft", "known_error": "In our tests on 21 metals, its reflectance near 633 nm missed the measured one by 4 percentage points in the median, but by 19 to 28 in copper, TiN and AuAl₂, and in an earlier test by 38 in VN."}, "notes": ["The spectrum is that of independent particles, without local fields or spin–orbit coupling. The free electrons' damping isn't calculated, but taken as 0.1 eV. The transitions between bands are smeared by 0.1 eV, and their lifetimes, which would smooth peaks and dips, are left out.", "A reflectance is a flat surface's at normal incidence, and the colour is that of its mirror reflection in daylight. They and ε are means over polarisations. The film is free-standing and has that mean ε, and the sunlight is AM1.5G. The sphere is far smaller than the wavelength, and a value for a range is a mean over photon energy. The dip is the lowest clear local minimum from 390 to 750 nm, and its place is only rough.", "The lowest plasmon is taken as the first energy at which ε₁ rises through zero with an ε₂ under 2, or under 5 if that zero is sharp. The strongest peak of energy loss can lie far higher. Over 8 eV ε₁ often grazes zero, so the plasmon can be many eV wide, and another zero could have counted. Its energy hasn't been tested against measurement."], "structure": {"cell": {"a": 4.832, "c": 6.095}, "sites": [["Li", "2c", "1/3", "2/3", 0.25], ["Mg", "2a", 0, 0, 0], ["Tl", "2d", "1/3", "2/3", 0.75]], "relaxed_in": "r²SCAN", "starting_structure": "a calculated one from the Open Quantum Materials Database"}, "values": {"unscreened_plasma_energy_of_free_electrons_eV": 6.59, "least_unscreened_plasma_energy_over_polarisations_eV": 6.47, "polarisation_of_plasmon_and_onset": "none, as they are those of the mean ε", "lowest_plasmon_eV": 10.61, "interband_onset_eV": null, "reflectance_percent": {"450 nm": 71, "550 nm": 67, "633 nm": 76, "650 nm": 77}, "permittivity_at_633_nm": {"ε1": -16, "ε2": 12}, "dip_in_reflectance": {"wavelength_nm": 530, "reflectance_percent": 67}, "interband_ε2": {"0.5 eV": 90, "0.75 eV": 55, "1 eV": 38, "1.25 eV": 33, "1.5 eV": 20, "2 eV": 11, "3 eV": 8.4, "5 eV": 2.3}, "plasmonic_quality_−ε1/ε2_at_633_nm": 1.3, "colour_CIELAB": {"L*": 87, "a*": 5, "b*": -1, "C*": 5}, "sunlight_absorbed_by_an_opaque_piece_percent": 22, "daylight_through_a_10_nm_film_percent": 27, "width_of_hyperbolic_range_eV": 0.0, "absorption_of_a_small_sphere_in_water_um2_per_um3": {"400 to 700 nm": 16, "700 to 1350 nm": 2.5}, "mean_interband_ε2_from_800_to_2500_nm": 43}, "ground_state": {"method": "r²SCAN", "program": "dft", "energy_above_hull_meV_per_atom": 0, "magnetic_order": "none"}, "notes_on_the_results": {"notes": ["The free electrons' plasma energy is 6.59 eV (6.5 across c and 6.8 along c). With the transitions between bands, the lowest plasmon lies at 10.61 eV, where the mean ε₁ rises through zero and ε₂, with the free electrons' part, is 0.30.", "The mean ε₂ of the transitions between bands is already over 1 at 0.3 eV, the lowest energy that is looked at, so no onset is given. A clear window, in which it stays under 1 just above the plasmon, is looked for only where the plasmon lies under 5 eV.", "At 633 nm, by axis, ε is −18 + 11i across c and −12 + 14i along c. Depending on the polarisation, it reflects 79% across c and 69% along c, a contrast of 11 points by the unrounded values.", "The absorption of a small sphere of it in water has no strong, clear peak between 0.5 and 5 eV, but rises to 157 μm² per μm³ by 5 eV. The sphere's plasmon needs ε₁ near −3.5 and a small ε₂."]}, "run_times": {"this_property": ["r²SCAN single point with independent-particle optics (6 atoms, 567 k-points, 64 bands, k·p interpolation between the k-points): 92 s on 4 vCPUs (Intel Xeon)."]}}